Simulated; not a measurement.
{"formula": "SrCa", "space_group": "Pmma", "property": "optical response and colour of a metal", "method": {"name": "r²SCAN", "program": "dft", "known_error": "In our tests on 21 metals, its reflectance near 633 nm missed the measured one by 4 percentage points in the median, but by 19 to 28 in copper, TiN and AuAl₂, and in an earlier test by 38 in VN."}, "notes": ["The spectrum is that of independent particles, without local fields or spin–orbit coupling. The free electrons' damping isn't calculated, but taken as 0.1 eV. The transitions between bands are smeared by 0.1 eV, and their lifetimes, which would smooth peaks and dips, are left out.", "A reflectance is a flat surface's at normal incidence, and the colour is that of its mirror reflection in daylight. They and ε are means over polarisations. The film is free-standing and has that mean ε, and the sunlight is AM1.5G. The sphere is far smaller than the wavelength, and a value for a range is a mean over photon energy. The dip is the lowest clear local minimum from 390 to 750 nm, and its place is only rough.", "These are the figures of the magnetic order that is given, and can change much with that order. The plasma energy and colour can be far off if the moments are false.", "The lowest plasmon is taken as the first energy at which ε₁ rises through zero with an ε₂ under 2, or under 5 if that zero is sharp. The strongest peak of energy loss can lie far higher."], "caution": "The crystal's structure or ground state is in some doubt; see the notes after the results.", "structure": {"cell": {"a": 6.711, "b": 4.132, "c": 7.144}, "sites": [["Sr", "2e", 0.25, 0, 0.1717], ["Ca", "2f", 0.25, 0.5, 0.6633]], "relaxed_in": "r²SCAN", "starting_structure": "a calculated one from the Alexandria database"}, "values": {"unscreened_plasma_energy_of_free_electrons_eV": 1.46, "least_unscreened_plasma_energy_over_polarisations_eV": 1.26, "polarisation_of_plasmon_and_onset": "along a", "lowest_plasmon_eV": 4.42, "interband_onset_eV": null, "width_of_clear_window_above_plasmon_eV": 0.0, "reflectance_percent": {"450 nm": 61, "550 nm": 57, "633 nm": 59, "650 nm": 59}, "permittivity_at_633_nm": {"ε1": -6.1, "ε2": 8.6}, "dip_in_reflectance": {"wavelength_nm": 570, "reflectance_percent": 57}, "interband_ε2": {"0.5 eV": 45, "0.75 eV": 33, "1 eV": 25, "1.25 eV": 19, "1.5 eV": 17, "2 eV": 8.1, "3 eV": 2.4, "5 eV": 1.8}, "plasmonic_quality_−ε1/ε2_at_633_nm": 0.72, "colour_CIELAB": {"L*": 80, "a*": 1, "b*": -3, "C*": 3}, "sunlight_absorbed_by_an_opaque_piece_percent": 41, "daylight_through_a_10_nm_film_percent": 48, "width_of_hyperbolic_range_eV": 0.0, "absorption_of_a_small_sphere_in_water_um2_per_um3": {"400 to 700 nm": 59, "700 to 1350 nm": 8.3}, "mean_interband_ε2_from_800_to_2500_nm": 27}, "ground_state": {"method": "r²SCAN", "program": "dft", "energy_above_hull_meV_per_atom": 0, "magnetic_order": "ferrimagnetic", "kind_of_order_is_decided_in_this_method": false}, "notes_on_the_results": {"notes": ["The free electrons' plasma energy is 1.46 eV (1.8 along a, 1.3 along b and 1.3 along c). The plasmon is given for light polarised along a, where the crystal conducts best. That polarisation's ε₁ first rises through zero at 0.13 eV, but with an ε₂ of 170 that is too damped to count as a plasmon. The lowest zero that is sharp, or has little loss, is the plasmon at 4.42 eV. By axis, the lowest plasmons are: 4.42 eV (a zero at 0.13 eV is too damped) along a, 3.92 eV (a zero at 0.14 eV is too damped) along b and 4.00 eV (a zero at 0.15 eV is too damped) along c.", "Up to 8 eV, the mean ε₂ of the transitions between bands has a local peak of 3.0 at 5.8 eV. For light polarised along a, the ε₂ of the transitions between bands is already over 1 at 0.3 eV, the lowest energy that is looked at, so no onset is given. It is over 1 at the plasmon, so no clear window, in which it would stay under 1, opens there.", "At 633 nm, depending on the polarisation, it reflects 55% along a, 57% along b and 65% along c, a contrast of 9 points by the unrounded values.", "Between 0.5 and 5 eV, a small sphere of it in water absorbs with its most prominent peak at 3.13 eV, where its cross-section for each volume is 141 μm² per μm³ and ε is −3.1 + 2.0i for the polarisation that absorbs most. The sphere's plasmon needs ε₁ near −3.5 and a small ε₂.", "From 0.47 eV to 1.13 eV, ε₁ is negative for one polarisation and positive for another, and that is the widest of several such stretches. But to count as hyperbolic it has to be larger in size than ε₂ in both, and no such range is 0.05 eV wide. Within that stretch it comes nearest at 0.65 eV, where ε is −18 + 49i along a, 12 + 33i along b and 12 + 37i along c.", "The remaining notes are on the crystal's structure and ground state.", "The magnetic order is undecided, since a rougher run with opposed spins, which are slight within the atomic spheres, ended near or below parallel spins and wasn't followed up. DFT often gives a metal weak moments that the real one lacks, so this one's may not be real."]}, "run_times": {"this_property": ["r²SCAN single point with independent-particle optics (4 atoms, 1,078 k-points, 539-point k-mesh for the optics, 94 bands, k·p interpolation between the k-points, spin-polarised): 1.7 min on 16 vCPUs (Intel Xeon)."]}}